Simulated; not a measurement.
{"formula": "MgIr4Zn2Ge", "space_group": "P4/mmm", "property": "relaxed structure and formation energy", "method": {"name": "r²SCAN", "program": "our DFT code", "known_error": "On alloys and other crystals with few anions or none in our tests, it missed measured formation enthalpies by 0.05 eV per atom and volumes by 1.5% on average. Its competing phases and elements may have used any of our builds. Put on one zero, their energies agreed within 0.13 meV per atom in nine of ten, but about one magnetic run in fifty ended in another state."}, "notes": ["A learned potential took the relaxation's first steps, and DFT finished it. No distortion of lower symmetry was looked for, except any that an order of spins or orbitals brings, so the crystal may be unstable against one.", "The values with spin–orbit coupling rest on a further run, with no atom moved. All the others leave it out. In our tests on six compounds, our DFT code and VASP differed by 0.01 eV per atom on average in the coupling's effect on the formation energy.", "The hull is built from a list of measured and predicted phases of these elements, in the same method. Most of those were relaxed by a learned potential and then loosely by DFT, which in a few left the potential's cell as it was.", "In our tests the cohesive energies of 22 transition metals missed by 0.4 eV per atom on average, and a compound carries its elements' errors in proportion.", "The states at the Fermi level are averaged over about 0.1 eV.", "A label such as Zn1 counts that element's sites, in the structure's order.", "The formation energy is relative to hcp Mg, fcc Ir, hcp Zn and diamond Ge.", "Our list of phases has no other structure of this formula, so none was compared."], "values": {"formation_energy_eV_per_atom": -0.331, "energy_above_hull_meV_per_atom": 5, "cohesive_energy_eV_per_atom": 4.96, "band_gap_eV": 0.0, "states_at_fermi_level_per_eV_per_atom": 0.22, "unenhanced_sommerfeld_coefficient_mJ_per_K2_per_mol_of_atoms": 0.53, "density_g_per_cm3": 14.96, "volume_Å3_per_atom": 13.83, "magnetic_order": "none", "formation_energy_with_spin_orbit_eV_per_atom": -0.301, "band_gap_with_spin_orbit_eV": 0.0, "states_at_fermi_level_with_spin_orbit_per_eV_per_atom": 0.25, "dimensions_of_bonding": 3, "is_polar": false, "nearest_neighbours_Å": {"Ir–Ge": 2.58, "Ir–Zn": 2.58, "Mg–Ir": 2.65}, "neighbours": {"Mg": "8 Ir at 2.65 Å and 6 Zn (4 at 3.02 and 2 at 3.03 Å)", "Ir": "4 Zn (2 at 2.58 and 2 at 2.65 Å), 2 Ge at 2.58 Å, 2 Mg at 2.65 Å and 5 Ir (1 at 2.91 and 4 at 3.02 Å)", "Zn1": "8 Ir at 2.58 Å, 4 Ge at 3.02 Å and 2 Mg at 3.03 Å", "Zn2": "8 Ir at 2.65 Å, 4 Mg at 3.02 Å and 2 Ge at 3.03 Å", "Ge": "8 Ir at 2.58 Å and 6 Zn (4 at 3.02 and 2 at 3.03 Å)"}, "lowest_mixture_of_other_formulas": [{"formula": "IrZn", "space_group": "C2/m", "share_of_atoms": 0.425, "formation_energy_eV_per_atom": -0.24, "structure_is_from": "OQMD"}, {"formula": "Mg4Ir7Ge6", "space_group": "Im-3m", "share_of_atoms": 0.354, "formation_energy_eV_per_atom": -0.48, "structure_is_from": "Alexandria"}, {"formula": "MgIr3", "space_group": "Imm2", "share_of_atoms": 0.167, "formation_energy_eV_per_atom": -0.28, "structure_is_by_analogy": true}, {"formula": "Ir4Zn9", "space_group": "I4/mmm", "share_of_atoms": 0.054, "formation_energy_eV_per_atom": -0.305, "structure_is_from": "our own calculations"}], "energy_above_that_mixture_meV_per_atom": 5}, "structure": {"cell": {"a": 4.269, "c": 6.068}, "sites": [["Mg", "1a", 0, 0, 0], ["Ir", "4i", 0, 0.5, 0.26], ["Zn", "1b", 0, 0, 0.5], ["Zn", "1c", 0.5, 0.5, 0], ["Ge", "1d", 0.5, 0.5, 0.5]], "relaxed_in": "r²SCAN", "before_relaxation": {"source": "a calculated one from the Open Quantum Materials Database", "space_group": "P4/mmm", "cell": {"a": 4.311, "c": 6.13}, "sites": [["Mg", "1a", 0, 0, 0], ["Ir", "4i", 0, 0.5, 0.2604], ["Zn", "1b", 0, 0, 0.5], ["Zn", "1c", 0.5, 0.5, 0], ["Ge", "1d", 0.5, 0.5, 0.5]]}}, "notes_on_the_results": {"notes": ["No lower state came from starting with parallel spins."]}, "run_times": {"relaxation_and_ground_state": ["The learned potential PET-MAD, first guess at the structure, which DFT may not use (8 atoms): 16 s on 4 vCPUs (Intel Xeon).", "Our DFT code, r²SCAN single point, 5 runs (8 atoms): from 7 s (256 k-points, light settings) to 11 s (768 k-points) on 4 vCPUs (AMD EPYC), summing to 47 s.", "Our DFT code, r²SCAN relaxation (8 atoms, 360 k-points, 5 steps): 16 s on 4 vCPUs (AMD EPYC).", "Our DFT code, r²SCAN single point with band energies (8 atoms, 392 k-points, bands at 193 k-points): 15 s on 4 vCPUs (AMD EPYC).", "Our DFT code, r²SCAN single point with density of states (8 atoms, 245 k-points, 1,960-point k-mesh for the density of states): 14 s on 4 vCPUs (AMD EPYC).", "Our DFT code, r²SCAN+SOC single point with density of states (8 atoms, 245 k-points, 1,960-point k-mesh for the density of states): 26 s on 16 vCPUs (AMD EPYC).", "Together these used 14 vCPU-minutes."]}}